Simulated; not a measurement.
{"formula": "SbOCl", "space_group": "P2_1/c", "property": "surface energy and band edges", "of": {"face": "(0 0 1)", "termination": "SbO, with Cl at 0.82 Å beneath it as cut"}, "method": {"name": "r²SCAN on a slab", "program": "dft"}, "notes": ["The cut parts a slightly buckled plane of atoms, and a face that ends in the whole plane can have very different values.", "The cut breaks 4.5 Sb–Cl (2.41 to 2.95 Å) and 4.5 Sb–O (2.00 to 2.28 Å) bonds per nm², for the two new faces together.", "The slab is bare and stoichiometric. A learned potential (PET-OMat) chose its cut and starting positions, from which r²SCAN relaxed it, with its middle held.", "The values leave out spin–orbit coupling.", "The remaining notes are on the crystal's structure and ground state.", "The gap in r²SCAN is typically 20 to 30% too narrow, by our tests.", "With spin–orbit coupling a gap in r²SCAN is usually too narrow, so it needn't be nearer the real one than the gap without."], "caution": "Some of these results are doubtful; see the notes after them.", "structure": {"cell": {"a": 8.012, "b": 11.021, "c": 9.644, "beta": 103.63}, "sites": [["Sb", "4e", 0.0287, 0.1677, 0.2344], ["Sb", "4e", 0.2169, 0.5259, 0.0765], ["Sb", "4e", 0.4085, 0.7427, 0.4081], ["O", "4e", 0.0301, 0.067, 0.4077], ["O", "4e", 0.2159, 0.6607, 0.9441], ["O", "4e", 0.2229, 0.6593, 0.2588], ["Cl", "4e", 0.097, 0.1465, 0.867], ["Cl", "4e", 0.3806, 0.598, 0.5883], ["Cl", "4e", 0.395, 0.1089, 0.3496]], "relaxed_in": "r²SCAN", "starting_structure": "a calculated one from the Materials Project", "slab": {"atoms": 72, "thickness_A": 18.7, "surface_cell": {"a": 8.01, "b": 11.02, "gamma": 90.0}}}, "values": {"surface_energy_J_per_m2": null, "ionisation_energy_eV": null, "electron_affinity_eV": null}, "ground_state": {"method": "r²SCAN", "program": "dft", "energy_above_hull_meV_per_atom": 0, "magnetic_order": "none"}, "notes_on_the_results": {"notes": ["More than 3.5 Å below the face, neighbouring atoms move 2.2 Å against each other as the slab relaxes, so it may no longer be a piece of this crystal. So its figures are unreliable, and none is given as a value.", "The remaining notes are on the crystal's structure and ground state.", "The ground state's band edges weren't searched for again with spin–orbit coupling, so its gap with that may be too wide."], "on_the_method": {"known_error": "None applies, since it gives no value."}}, "run_times": {"this_property": ["The learned potential PET-OMat, first guess at the structure, which DFT may not use (36 atoms): 15 s on 4 vCPUs (AMD EPYC).", "The learned potential PET-OMat, screening and relaxations of candidate slabs, 4 runs: from 92 s (at most 128 atoms, 1 face) to 10 min (at most 128 atoms, 13 faces) on 16 vCPUs (Intel Xeon), summing to 19 min.", "r²SCAN relaxation in a fixed cell, 7 runs (4 k-points, cell with vacuum): from 27 s (36 atoms, 10 steps) to 2.4 min (108 atoms, 8 steps) on 16 vCPUs, summing to 8.0 min.", "r²SCAN single point, 13 runs: from 9 s (36 atoms, 4 k-points, cell with vacuum) to 2.1 min (108 atoms, 6 k-points, cell with vacuum) on 16 vCPUs, summing to 7.2 min.", "r²SCAN single point with band energies, 3 runs (cell with vacuum): from 40 s (72 atoms, 9 k-points, bands at 17 k-points) to 2.0 min (108 atoms, 6 k-points, bands at 14 k-points) on 16 vCPUs (AMD EPYC), summing to 4.6 min.", "r²SCAN single point with band energies, 2 runs (36 atoms, bands at 1 k-point): 39 s (8 k-points) and 41 s (12 k-points) on 4 vCPUs (Intel Xeon).", "HSE06 single point with band energies (36 atoms, 8 k-points, bands at 3 k-points): 39 s on 32 vCPUs (AMD EPYC).", "HSE06 single point, 3 runs (4 k-points, cell with vacuum): from 61 s (36 atoms) to 2.9 min (72 atoms) on 16 vCPUs (AMD EPYC), summing to 6.1 min.", "Together these used 12 vCPU-hours.", "These runs were for 4 cuts of its faces together."]}}